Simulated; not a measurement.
{"formula": "V2In", "space_group": "I4/mmm", "property": "altermagnetism and spin splitting", "method": {"name": "r²SCAN", "program": "dft", "known_error": "Its classing of a given order agreed with a second analysis for all 137 antiferromagnets in our tests, so it is as sure as the calculated order and structure."}, "notes": ["In the calculated order, spins are opposed in all of the V–V pairs at 2.58 Å and in none at 3.24 Å. The real crystal's pattern can be another.", "The remaining notes are on the crystal's structure and ground state.", "r²SCAN can give a metal moments that are too large, or that the real one lacks, and can choose the wrong order."], "values": {"is_altermagnet": false, "largest_spin_moment_within_a_sphere_μB": 1.38}, "structure": {"cell": {"a": 3.242, "c": 9.335}, "sites": [["V", "4e", 0, 0, 0.3128], ["In", "2a", 0, 0, 0]], "relaxed_in": "r²SCAN", "starting_structure": "a calculated one from the Alexandria database"}, "ground_state": {"method": "r²SCAN", "program": "dft", "energy_above_hull_meV_per_atom": 22, "magnetic_order": "antiferromagnetic"}, "notes_on_the_results": {"notes": ["It isn't an altermagnet, since an inversion takes one spin's atoms to the other's, which makes the two spins' bands the same at every k-point. None of the orders that were searched is one."]}}